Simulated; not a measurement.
{"formula": "La4C2Br5", "space_group": "Immm", "property": "electric field gradients and quadrupole couplings", "method": {"name": "r²SCAN+rVV10", "program": "dft", "known_error": "In our tests on 74 crystals, 83 quadrupole couplings of various elements lay typically 10% from the measured ones, and within 25% four times in five, though small ones can be far off."}, "notes": ["The gradients are for atoms at rest. Vzz is the tensor's principal value of largest size. A coupling is the size of eQVzz/h, for the isotope's tabulated quadrupole moment Q (Stone, IAEA, INDC(NDS)-0833, 2021). A site's number counts its element's sites in the structure's order."], "caution": "Some of these results are doubtful; see the notes after them.", "structure": {"cell": {"a": 3.989, "b": 8.294, "c": 18.1}, "sites": [["La", "4g", 0, 0.2949, 0], ["La", "4i", 0, 0, 0.3329], ["C", "4i", 0, 0, 0.4607], ["Br", "2b", 0, 0.5, 0.5], ["Br", "8l", 0, 0.2184, 0.1661]], "relaxed_in": "r²SCAN+rVV10", "starting_structure": "a calculated one from the Materials Project"}, "values": {"sites": {"La1": {"Vzz_1e21_V_per_m2": -3.58, "asymmetry": 0.81, "isotope": "139La", "quadrupole_coupling_size_MHz": 17.8, "highest_NQR_line_MHz": 3.55}, "La2": {"Vzz_1e21_V_per_m2": 9.41, "asymmetry": 0.45, "isotope": "139La", "quadrupole_coupling_size_MHz": 46.9, "highest_NQR_line_MHz": 9.84}, "C": {"Vzz_1e21_V_per_m2": -2.18, "asymmetry": 0.2}, "Br1": {"Vzz_1e21_V_per_m2": -12.6, "asymmetry": 0.34, "Vzz_axis": "along c", "isotope": "79Br", "quadrupole_coupling_size_MHz": 94.4, "highest_NQR_line_MHz": 48.1}, "Br2": {"Vzz_1e21_V_per_m2": 5.35, "asymmetry": 0.46, "Vzz_axis": "at 42° to its shortest bond (to La)", "isotope": "79Br", "quadrupole_coupling_size_MHz": 39.9, "highest_NQR_line_MHz": 20.7}}}, "ground_state": {"method": "r²SCAN+rVV10", "program": "dft", "energy_above_hull_meV_per_atom": 0, "magnetic_order": "none"}, "notes_on_the_results": {"notes": ["By Löwdin's projections, Br1's p orbital along the axis of Vzz holds 1.90 electrons, and the two across it 1.75 each on average; Br2's p orbital along the axis of Vzz holds 1.75 electrons, and the two across it 1.80 each on average. These counts move charge from anions to cations, so they compare only between sites with like neighbours, and to about 0.03 electron. In our tests an imbalance of under 0.2 electron followed the gradient poorly.", "At La1, La2 and C, a coarser mesh of k-points may change the gradient by up to a quarter, or by 0.04 × 10²¹ V/m² where it is small.", "Where the asymmetry is near 1, Vzz's sign and axis say little.", "The remaining notes are on the crystal's structure and ground state.", "An estimate puts this formula's other structure higher. It rests on a stored DFT result in the DFT code's r²SCAN, shifted by a fit to the scale of the DFT code's r²SCAN+rVV10. Only the shift depends on a structure that a learned potential relaxed."]}, "run_times": {"this_property": ["r²SCAN+rVV10 single point with electric field gradients, 2 runs (11 atoms): 11 s (320 k-points) and 15 s (640 k-points) on 16 vCPUs (AMD EPYC).", "r²SCAN+rVV10 single point (11 atoms, 320 k-points): 19 s on 16 vCPUs (AMD EPYC).", "Together these used 12 vCPU-minutes."]}}